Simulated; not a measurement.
{"material": "amorphous SiO₂/largely crystalline HfO₂ with an oxide layer of 50% Mg and 50% Ti", "family": "dipole layers between amorphous silica and largely crystalline hafnia", "design": {"dopant": "Mg", "codopant": "Ti", "share": 50}, "added_cations_1e14_per_cm2": {"Mg": 3.63, "Ti": 3.63}, "method": "Learned potentials made this structure. NEP89 quenched the two films, and PET-MAD relaxed them, and then, with every mass set to 25 u, melted the middle of the stack at 5000 K, held it at 3200 K for 4.5 ps, cooled it to 1400 K in 9 ps and then to 100 K, and relaxed it. r²SCAN at 500 eV (PAW, Γ point, dipole correction) then relaxed it for up to 12 steps, towards 0.12 eV/Å. Atoms tagged 0 stayed where the potentials put them, and those tagged 2 moved as one body. The undoped stacks' and crystalline oxides' values were calculated beforehand in the DFT code, with the same PAW files. A threshold shift is the vacuum step of a blank, which is the same stack with a layer of HfO₂, less this stack's.", "check_against_measurements": "This method missed its check: for six elements, differences between mean shifts were 0.32 V off, where 0.25 was allowed and predicting no change gives 0.44. That supports a large change's direction, and not its size. The other quantities are unchecked. Measured with Ti alone, in other stacks: about +0.25 V for 1 nm of its oxide (Maeng et al., Applied Physics Letters 96, 082905, 2010).", "limits": "There is no silicon channel, gate metal or fixed charge, and the layer was put at the interface by hand. The potentials have no explicit long-range electrostatics. PET-MAD's energies favour large dipoles more than r²SCAN's do, so it probably exaggerates differences between layers. The slab's free faces can set its gap. The melt's height is fixed by an assumed volume for each oxide, which the added thickness mostly repeats.", "note": "This is one small glass. Its step scatters from glass to glass by 0.6 to 1.2 V, depending on the layer, so only the mean of many is a prediction. A state's shares are as the DFT code divides it among the atoms, and another division would give other shares.", "zero_of_the_shifts": "The blank only adds HfO₂ to HfO₂, which should shift nothing, yet its vacuum step lies 0.26 ± 0.05 V from that of the stack with no layer, for an unknown cause. So the zero of these shifts is unsure by about that much, and those from the blank were mostly more negative than the measured ones. This layer's mean shift is negative from the blank and positive from the stack with no layer, so the calculation doesn't show which way it moves a threshold.", "threshold_shift_of_all_cells_V": {"mean": -0.203, "standard_error": 0.084, "cells": 128, "mean_from_the_stack_with_no_layer": 0.062}, "r2SCAN": {"vacuum_step_hafnia_less_silica_eV": -2.253, "slab_gap_eV": 3.287, "highest_filled_state_shares": {"Si": 0.03, "O": 0.95, "Hf": 0.0, "Mg": 0.01, "Ti": 0.0}, "lowest_empty_state_shares": {"Si": 0.0, "O": 0.21, "Hf": 0.04, "Mg": 0.0, "Ti": 0.74}, "threshold_shift_V": 0.881, "largest_force_left_eV_per_angstrom": 0.093, "dopants": {"Mg": {"effective_coordination_number": 4.26, "oxygen_bond_angstrom": 2.011, "share_of_its_oxygens_on_Si": 0.29, "share_of_its_oxygens_on_Hf": 0.71}, "Ti": {"effective_coordination_number": 4.21, "oxygen_bond_angstrom": 1.867, "share_of_its_oxygens_on_Si": 0.18, "share_of_its_oxygens_on_Hf": 0.71}}, "Si_O_Si_bridges": 43, "oxygens_on_one_Si": 10, "O_O_bonds": 0}, "structure_from_the_learned_potentials": {"cell_angstrom": [10.5, 10.5, 29.0], "elements": "Si Si Si O Si O Si O O O O Si Si Si Si O O Si O Si Si O O Si O Si O O Si O O Si O Si O Si Si O Si Si Si O O O O O O O O Si O O O O Si O O O O O O O O O O O O O O O O O O Hf Hf O O O O O O O O O Hf O O O O O O O O Hf O O O Hf O Hf O O Hf O Hf Hf Hf O O O Hf O O Hf Hf O O Hf O O Hf Hf O O O Hf Hf O O Hf Hf O Hf O O O O Hf Hf O O Hf O O O Mg Ti Mg O Ti O Ti O O O Mg O O O Mg O Ti O O", "tags": "10111100011101110101110110100110100001000111000001010100100100000101011121111211211122212221211122121122112222222211222211212111121121211212122111111111111111111111", "positions_angstrom": [[3.254, 7.121, 13.347], [4.583, 10.281, 6.4], [4.479, 6.2, 10.739], [0.715, 1.86, 11.412], [10.079, 9.068, 12.362], [8.471, 3.954, 10.3], [7.96, 3.932, 8.786], [3.571, 0.845, 5.642], [2.392, 4.998, 7.904], [6.637, 2.982, 14.04], [5.692, 6.939, 9.928], [8.645, 8.994, 14.733], [2.43, 1.911, 6.159], [2.322, 1.559, 11.412], [4.744, 3.129, 10.692], [2.842, 0.766, 10.081], [4.439, 0.126, 8.003], [7.198, 3.192, 12.558], [9.932, 1.533, 7.658], [8.67, 5.183, 11.359], [9.616, 1.441, 11.496], [4.284, 6.39, 12.324], [4.771, 2.489, 9.181], [3.65, 10.147, 13.572], [4.905, 4.682, 10.504], [3.667, 1.329, 8.805], [3.086, 6.526, 10.013], [2.744, 3.464, 5.731], [8.448, 7.494, 6.957], [10.05, 10.286, 17.974], [2.786, 0.716, 12.691], [3.612, 7.319, 6.687], [1.736, 6.525, 13.366], [7.721, 10.218, 6.219], [0.664, 5.128, 6.038], [2.115, 6.365, 8.736], [6.062, 6.389, 8.426], [8.634, 2.428, 12.333], [2.249, 4.91, 6.279], [8.604, 1.15, 8.512], [9.87, 1.815, 6.055], [3.289, 2.884, 11.409], [8.992, 8.27, 13.291], [8.632, 6.51, 10.418], [9.361, 3.34, 5.717], [0.924, 1.578, 5.59], [7.606, 2.42, 8.327], [9.434, 7.773, 8.235], [8.337, 8.736, 5.917], [9.883, 7.312, 9.736], [4.711, 6.505, 7.565], [6.011, 2.612, 11.568], [7.852, 10.403, 7.831], [8.322, 0.033, 14.762], [9.651, 4.77, 6.461], [9.295, 4.494, 8.033], [0.652, 6.373, 9.409], [6.132, 10.405, 5.873], [3.072, 6.178, 5.631], [7.441, 4.817, 12.367], [4.128, 8.732, 6.101], [7.008, 7.414, 7.651], [8.808, 6.131, 6.127], [6.715, 4.896, 8.415], [2.352, 7.602, 7.697], [9.465, 0.028, 12.197], [8.712, 0.802, 5.475], [3.495, 8.673, 12.934], [2.51, 1.845, 7.786], [9.045, 1.082, 10.027], [9.85, 8.638, 15.817], [10.036, 5.228, 12.199], [8.611, 1.542, 23.451], [2.962, 6.679, 19.443], [8.535, 10.364, 19.374], [6.615, 5.111, 16.211], [0.762, 3.651, 14.122], [8.581, 3.292, 21.497], [2.97, 10.189, 15.031], [1.908, 4.842, 19.632], [0.927, 8.528, 23.525], [1.744, 8.446, 16.451], [7.228, 1.462, 19.557], [1.684, 3.3, 17.643], [4.736, 5.03, 21.981], [8.615, 8.534, 23.461], [8.578, 10.281, 21.505], [7.142, 5.055, 19.513], [5.856, 3.283, 21.685], [3.366, 1.534, 23.463], [8.584, 6.792, 21.496], [2.0, 1.305, 19.14], [0.611, 6.786, 21.696], [3.01, 3.102, 19.32], [5.948, 1.543, 16.135], [9.689, 5.082, 19.809], [3.367, 8.525, 23.451], [7.325, 6.783, 23.078], [6.603, 7.083, 17.941], [9.991, 5.038, 21.982], [3.901, 6.366, 17.62], [4.585, 10.155, 17.996], [7.32, 3.288, 23.077], [3.332, 6.764, 21.503], [8.184, 6.794, 19.477], [3.163, 10.227, 19.43], [9.991, 8.533, 21.994], [3.326, 10.287, 21.506], [3.327, 3.274, 21.497], [3.365, 5.021, 23.457], [9.992, 1.536, 21.99], [0.925, 1.536, 23.52], [0.922, 5.036, 23.515], [7.323, 10.285, 23.085], [7.971, 6.509, 16.068], [1.906, 8.708, 19.233], [0.604, 3.286, 21.699], [2.076, 10.281, 23.095], [6.176, 8.531, 23.509], [0.605, 10.283, 21.711], [8.35, 3.249, 19.367], [5.648, 4.961, 18.1], [6.17, 5.034, 23.507], [1.448, 5.274, 16.018], [8.612, 5.042, 23.448], [0.463, 4.852, 18.13], [5.746, 1.484, 18.132], [7.167, 8.64, 19.871], [4.457, 1.528, 19.866], [2.075, 6.777, 23.088], [0.206, 8.377, 17.908], [10.318, 8.41, 10.884], [4.735, 1.535, 21.987], [9.671, 8.406, 19.754], [6.173, 1.54, 23.51], [9.586, 3.352, 17.775], [4.478, 8.374, 19.816], [4.743, 8.529, 21.985], [1.051, 9.989, 15.236], [5.851, 10.284, 21.701], [7.282, 8.218, 15.286], [2.075, 3.282, 23.086], [5.857, 6.78, 21.686], [3.705, 6.918, 14.915], [1.37, 6.666, 18.113], [0.366, 1.63, 17.976], [5.94, 8.746, 18.536], [4.94, 2.061, 14.472], [3.316, 2.896, 15.069], [2.574, 6.72, 16.311], [9.711, 1.596, 19.847], [1.728, 3.099, 15.614], [7.067, 10.096, 17.833], [9.277, 6.686, 17.702], [5.147, 0.194, 13.798], [7.128, 3.187, 15.882], [9.321, 5.712, 14.924], [0.908, 1.372, 15.952], [4.461, 5.163, 19.833], [6.47, 10.37, 15.257], [6.92, 3.236, 17.867], [0.32, 5.349, 13.842], [4.45, 3.262, 17.947], [0.812, 9.336, 13.388]]}, "structure_after_r2SCAN": {"cell_angstrom": [10.5, 10.5, 29.0], "elements": "Si Si Si O Si O Si O O O O Si Si Si Si O O Si O Si Si O O Si O Si O O Si O O Si O Si O Si Si O Si Si Si O O O O O O O O Si O O O O Si O O O O O O O O O O O O O O O O O O Hf Hf O O O O O O O O O Hf O O O O O O O O Hf O O O Hf O Hf O O Hf O Hf Hf Hf O O O Hf O O Hf Hf O O Hf O O Hf Hf O O O Hf Hf O O Hf Hf O Hf O O O O Hf Hf O O Hf O O O Mg Ti Mg O Ti O Ti O O O Mg O O O Mg O Ti O O", "tags": "10111100011101110101110110100110100001000111000001010100100100000101011121111211211122212221211122121122112222222211222211212111121121211212122111111111111111111111", "positions_angstrom": [[3.308, 6.886, 13.37], [4.583, 10.281, 6.4], [4.481, 6.132, 10.722], [0.76, 1.716, 11.438], [10.09, 8.947, 12.35], [8.46, 3.906, 10.303], [7.96, 3.932, 8.786], [3.571, 0.845, 5.642], [2.392, 4.998, 7.904], [6.725, 2.728, 14.034], [5.693, 6.899, 9.943], [8.724, 8.631, 14.74], [2.43, 1.911, 6.159], [2.37, 1.438, 11.437], [4.764, 3.072, 10.709], [2.871, 0.714, 10.07], [4.439, 0.126, 8.003], [7.256, 3.076, 12.561], [9.932, 1.533, 7.658], [8.716, 5.094, 11.383], [9.658, 1.313, 11.489], [4.326, 6.198, 12.325], [4.771, 2.489, 9.181], [3.654, 9.91, 13.536], [4.88, 4.617, 10.463], [3.667, 1.329, 8.805], [3.082, 6.505, 10.028], [2.744, 3.464, 5.731], [8.448, 7.494, 6.957], [10.195, 9.837, 17.946], [2.826, 0.508, 12.666], [3.612, 7.319, 6.687], [1.803, 6.266, 13.453], [7.721, 10.218, 6.219], [0.664, 5.128, 6.038], [2.115, 6.365, 8.736], [6.062, 6.389, 8.426], [8.693, 2.328, 12.313], [2.249, 4.91, 6.279], [8.604, 1.15, 8.512], [9.87, 1.815, 6.055], [3.352, 2.756, 11.49], [9.04, 8.051, 13.232], [8.684, 6.447, 10.476], [9.361, 3.34, 5.717], [0.924, 1.578, 5.59], [7.606, 2.42, 8.327], [9.434, 7.773, 8.235], [8.337, 8.736, 5.917], [9.884, 7.269, 9.723], [4.711, 6.505, 7.565], [6.056, 2.568, 11.557], [7.852, 10.403, 7.831], [8.39, -0.332, 14.842], [9.651, 4.77, 6.461], [9.295, 4.494, 8.033], [0.649, 6.336, 9.39], [6.132, 10.405, 5.873], [3.072, 6.178, 5.631], [7.515, 4.709, 12.432], [4.128, 8.732, 6.101], [7.008, 7.414, 7.651], [8.808, 6.131, 6.127], [6.715, 4.896, 8.415], [2.352, 7.602, 7.697], [9.478, -0.085, 12.229], [8.712, 0.802, 5.475], [3.455, 8.434, 12.92], [2.51, 1.845, 7.786], [9.062, 0.993, 10.025], [9.934, 8.214, 15.786], [10.117, 5.025, 12.173], [8.727, 1.063, 23.432], [3.092, 6.224, 19.416], [8.67, 9.905, 19.35], [6.797, 4.66, 16.228], [0.891, 3.323, 14.054], [8.696, 2.814, 21.477], [3.006, 9.916, 15.014], [2.038, 4.393, 19.631], [1.042, 8.049, 23.505], [1.85, 8.04, 16.427], [7.363, 0.999, 19.54], [1.826, 2.881, 17.63], [4.851, 4.551, 21.962], [8.73, 8.055, 23.441], [8.694, 9.802, 21.485], [7.272, 4.589, 19.492], [5.971, 2.804, 21.665], [3.481, 1.056, 23.444], [8.699, 6.313, 21.476], [2.142, 0.852, 19.1], [0.726, 6.307, 21.676], [3.152, 2.657, 19.289], [6.052, 1.122, 16.096], [9.813, 4.623, 19.798], [3.482, 8.046, 23.432], [7.44, 6.304, 23.058], [6.731, 6.634, 17.936], [10.107, 4.559, 21.963], [4.013, 5.913, 17.586], [4.715, 9.686, 17.974], [7.435, 2.809, 23.058], [3.447, 6.285, 21.484], [8.308, 6.33, 19.458], [3.293, 9.773, 19.408], [10.107, 8.054, 21.975], [3.441, 9.808, 21.487], [3.442, 2.795, 21.478], [3.48, 4.542, 23.438], [10.107, 1.057, 21.97], [1.04, 1.057, 23.5], [1.037, 4.557, 23.496], [7.438, 9.806, 23.066], [8.082, 6.112, 16.044], [2.04, 8.262, 19.213], [0.719, 2.807, 21.679], [2.191, 9.802, 23.075], [6.291, 8.052, 23.489], [0.72, 9.804, 21.692], [8.482, 2.789, 19.344], [5.788, 4.489, 18.076], [6.286, 4.555, 23.487], [1.564, 4.865, 16.011], [8.727, 4.563, 23.429], [0.605, 4.414, 18.134], [5.884, 1.012, 18.101], [7.297, 8.175, 19.868], [4.593, 1.062, 19.842], [2.19, 6.298, 23.069], [0.329, 7.921, 17.885], [10.346, 8.37, 10.85], [4.85, 1.056, 21.968], [9.8, 7.94, 19.736], [6.288, 1.062, 23.491], [9.718, 2.914, 17.76], [4.606, 7.909, 19.805], [4.858, 8.05, 21.965], [1.104, 9.649, 15.263], [5.966, 9.806, 21.681], [7.371, 7.81, 15.252], [2.191, 2.803, 23.066], [5.972, 6.301, 21.667], [3.832, 6.652, 14.913], [1.496, 6.229, 18.107], [0.495, 1.207, 17.958], [6.068, 8.29, 18.533], [5.049, 1.767, 14.443], [3.414, 2.56, 15.073], [2.688, 6.324, 16.281], [9.843, 1.129, 19.828], [1.81, 2.752, 15.574], [7.201, 9.64, 17.843], [9.394, 6.244, 17.677], [5.175, -0.097, 13.735], [7.306, 2.723, 15.87], [9.442, 5.338, 14.91], [0.956, 1.044, 15.928], [4.585, 4.689, 19.806], [6.498, 9.968, 15.138], [7.056, 2.761, 17.856], [0.417, 5.024, 13.806], [4.59, 2.802, 17.924], [0.822, 9.158, 13.395]]}, "run_times": ["melt and quench of 2 cells with the learned potential PET-MAD, 64 runs (164 atoms): 3,174 to 5,339 s each on 4 vCPUs (AMD EPYC, Intel Xeon).", "r²SCAN relaxation, 128 runs (164 atoms): 105 to 850 s each on 16 vCPUs (AMD EPYC, Intel Xeon).", "HSE06 single point, 4 runs (164 atoms): 424 to 1,184 s each on 16 vCPUs (AMD EPYC, Intel Xeon)."]}